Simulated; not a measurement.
{"formula": "Sm3Os", "space_group": "Pnma", "property": "surface energy and work function", "of": {"face": "(0 1 0)", "termination": "Sm, with SmOs at 1.72 Å beneath it as cut"}, "method": {"name": "r²SCAN on a slab", "program": "our DFT code", "known_error": "In our r²SCAN tests, work functions were 0.2 eV too low on average and up to 0.7 (37 faces of 16 crystals), and five elements' mean surface energies within 21% of measurement; compounds' are untested."}, "notes": ["The surface stress is rough: in our test on one face of a metal, it went from 0.8 to 1.9 N/m with the mesh and the thickness.", "The cut breaks 29.0 Sm–Sm (3.60 to 3.66 Å) and 8.3 Sm–Os (3.29 Å) bonds per nm², for the two new faces together.", "The slab is bare and stoichiometric. A learned potential (PET-OMat) chose its cut and starting positions, from which r²SCAN relaxed it. A reconstruction may have been missed, and no other thickness was tried.", "The values leave out spin–orbit coupling.", "The remaining notes are on the crystal's structure and ground state.", "Sm is calculated as trivalent, with its 4f electrons held in the core, so their moment and levels are left out. Its PAW file is pslibrary's, regenerated with an added f projector that was set by agreement with VASP.", "The ground state's values with spin–orbit coupling are our DFT code's without it, plus the changes that VASP finds in r²SCAN, since our DFT code can't add it with our PAW files that hold 4f electrons in the core."], "values": {"surface_energy_J_per_m2": 0.92, "work_function_eV": 2.65, "tensile_surface_stress_averaged_over_directions_N_per_m": 1.2, "outer_atoms_move_out_from_slab_middle_A": {"Sm": -0.11}}, "structure": {"cell": {"a": 7.435, "b": 9.354, "c": 6.502}, "sites": [["Sm", "4c", 0.0456, 0.25, 0.1345], ["Sm", "8d", 0.1735, 0.0657, 0.6718], ["Os", "4c", 0.3875, 0.25, 0.9611]], "relaxed_in": "r²SCAN", "starting_structure": "a calculated one from the Materials Project", "slab": {"atoms": 32, "thickness_A": 18.7, "surface_cell": {"a": 6.5, "b": 7.43, "gamma": 90.0}}}, "ground_state": {"method": "r²SCAN", "program": "our DFT code", "energy_above_hull_meV_per_atom": 0, "magnetic_order_without_4f_moments": "none"}, "run_times": {"this_property": ["The learned potential PET-OMat, first guess at the structure, which DFT may not use (16 atoms): 8 s on 4 vCPUs (AMD EPYC).", "The learned potential PET-OMat, screening and relaxations of candidate slabs, 3 runs (at most 112 atoms): from 44 s (1 face) to 2.8 min (14 faces) on 16 vCPUs, summing to 4.8 min.", "Our DFT code, r²SCAN relaxation in a fixed cell, 4 runs (32 atoms, cell with vacuum): from 59 s (30 k-points, 5 steps) to 84 s (20 k-points, 6 steps) on 16 vCPUs, summing to 4.8 min.", "Our DFT code, r²SCAN single point, 7 runs: from 24 s (16 atoms, 480 k-points) to 2.9 min (32 atoms, 72 k-points, cell with vacuum) on 16 vCPUs, summing to 8.9 min.", "Together these used 4.9 vCPU-hours.", "These runs were for 4 cuts of its faces together."]}}